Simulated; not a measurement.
{"formula": "BaSr2MnS4", "space_group": "Cmcm", "property": "Bader charges", "method": {"name": "r²SCAN+rVV10, with Bader's analysis of the density", "program": "our DFT code", "known_error": "In our tests on over 100 crystals, our DFT code's and VASP's mean charges of an element differed by 0.01 e in the median, and by about 0.3 e at most, in perchlorates, where our DFT code's match a calculation with all the electrons."}, "notes": ["Sites are numbered by element in the order of the structure's list, and are given only where an element's atoms differ by 0.05 e or more.", "A Bader charge is not an oxidation state: in a salt it's usually smaller, and in an alloy it also counts how the atoms share the space.", "Our own script averages the atoms' charges, and gives any maximum of the density on a bond between two like atoms of a non-metal or metalloid to those atoms.", "The remaining notes are on the crystal's structure and ground state.", "Without a U, the gap in r²SCAN+rVV10 of a compound with moments on an open d shell can be several times too narrow.", "r²SCAN+rVV10 can choose the wrong magnetic order, or give one to a crystal that really has none."], "structure": {"cell": {"a": 4.191, "b": 14.064, "c": 14.505}, "sites": [["Ba", "4c", 0, 0.1114, 0.25], ["Sr", "8f", 0, 0.3685, 0.0507], ["Mn", "4c", 0, 0.8414, 0.25], ["S", "4a", 0, 0, 0], ["S", "4c", 0, 0.4329, 0.25], ["S", "8f", 0, 0.2675, 0.6258]], "relaxed_in": "r²SCAN+rVV10", "starting_structure": "a calculated one from the Alexandria database"}, "values": {"mean_charges_e": {"Ba": 1.51, "Sr": 1.51, "Mn": 1.13, "S": -1.42}, "charges_of_unlike_sites_e": {"S1": -1.49, "S2": -1.37, "S3": -1.4}, "mean_basin_volumes_Å3": {"Ba": 28.0, "Sr": 18.4, "Mn": 13.6, "S": 33.8}}, "ground_state": {"method": "r²SCAN+rVV10", "program": "our DFT code", "energy_above_hull_meV_per_atom": 41, "magnetic_order": "antiferromagnetic"}, "run_times": {"this_property": ["Our DFT code, r²SCAN+rVV10 single point with Bader charges (32 atoms, 48 k-points, spin-polarised): 80 s on 16 vCPUs (AMD EPYC)."]}}